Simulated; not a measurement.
{"formula": "Y6GeP2S3", "space_group": "C2/m", "property": "optical response and colour of a metal", "method": {"name": "r²SCAN", "program": "dft", "known_error": "In our tests on 21 metals, its reflectance near 633 nm missed the measured one by 4 percentage points in the median, but by 19 to 28 in copper, TiN and AuAl₂, and in an earlier test by 38 in VN."}, "notes": ["The spectrum is that of independent particles, without local fields or spin–orbit coupling. The free electrons' damping isn't calculated, but taken as 0.1 eV. The transitions between bands are smeared by 0.1 eV, and their lifetimes, which would smooth peaks and dips, are left out.", "A reflectance is a flat surface's at normal incidence, and the colour is that of its mirror reflection in daylight. They and ε are means over polarisations. The film is free-standing and has that mean ε, and the sunlight is AM1.5G. The sphere is far smaller than the wavelength, and a value for a range is a mean over photon energy.", "The lowest plasmon is taken as the first energy at which ε₁ rises through zero with an ε₂ under 2, or under 5 if that zero is sharp. The strongest peak of energy loss can lie far higher. Over 8 eV ε₁ often grazes zero, so the plasmon can be many eV wide, and another zero could have counted. Its energy hasn't been tested against measurement."], "structure": {"cell": {"a": 17.423, "b": 3.997, "c": 7.994, "beta": 103.2}, "sites": [["Y", "4i", 0.1655, 0, 0.0884], ["Y", "4i", 0.1689, 0, 0.5783], ["Y", "4i", 0.4985, 0, 0.7515], ["Ge", "2a", 0, 0, 0], ["P", "4i", 0.3326, 0, 0.6652], ["S", "2c", 0, 0, 0.5], ["S", "4i", 0.3325, 0, 0.1679]], "relaxed_in": "r²SCAN", "starting_structure": "a calculated one from the Alexandria database"}, "values": {"unscreened_plasma_energy_of_free_electrons_eV": 4.31, "least_unscreened_plasma_energy_over_polarisations_eV": 4.16, "polarisation_of_plasmon_and_onset": "none, as they are those of the mean ε", "lowest_plasmon_eV": 16.89, "interband_onset_eV": null, "reflectance_percent": {"450 nm": 26, "550 nm": 26, "633 nm": 27, "650 nm": 27}, "permittivity_at_633_nm": {"ε1": 4.3, "ε2": 6.1}, "interband_ε2": {"0.5 eV": 3.7, "0.75 eV": 1.8, "1 eV": 2.1, "1.25 eV": 2.2, "1.5 eV": 3.0, "2 eV": 5.8, "3 eV": 6.3, "5 eV": 6.9}, "colour_CIELAB": {"L*": 58, "a*": 2, "b*": -1, "C*": 2}, "sunlight_absorbed_by_an_opaque_piece_percent": 61, "daylight_through_a_10_nm_film_percent": 57, "width_of_hyperbolic_range_eV": 0.0, "absorption_of_a_small_sphere_in_water_um2_per_um3": {"400 to 700 nm": 14, "700 to 1350 nm": 17}, "mean_interband_ε2_from_800_to_2500_nm": 2.3}, "ground_state": {"method": "r²SCAN", "program": "dft", "energy_above_hull_meV_per_atom": 11, "magnetic_order": "none"}, "notes_on_the_results": {"notes": ["The free electrons' plasma energy is 4.31 eV (4.4 along b, 4.3 at 38° from c and 4.2 at 25° from a). The mean ε₁ first rises through zero at 1.35 eV, but with an ε₂ of 3.2 that is too damped to count as a plasmon. With such a loss a zero counts only if its width is under a fifth of its energy, and this one's width is 0.34 eV. The lowest zero that is sharp, or has little loss, is the plasmon at 16.89 eV.", "Up to 8 eV, the mean ε₂ of the transitions between bands has a local peak of 7.7 at 5.8 eV. It is already over 1 at 0.3 eV, the lowest energy that is looked at, so no onset is given. A clear window, in which it stays under 1 just above the plasmon, is looked for only where the plasmon lies under 5 eV.", "At 633 nm, depending on the polarisation, the reflectance runs from 26 to 30%, a contrast of 4 points.", "Between 0.5 and 5 eV, a small sphere of it in water absorbs with its most prominent peak at 1.17 eV, where its cross-section for each volume is 40 μm² per μm³ and ε is −3.7 + 2.5i for the polarisation that absorbs most. The sphere's plasmon needs ε₁ near −3.5 and a small ε₂.", "From 6.76 eV to 7.46 eV, ε₁ is negative for one polarisation and positive for another, and that is the widest of several such stretches. But to count as hyperbolic it has to be larger in size than ε₂ in both, and no such range is 0.05 eV wide. Within that stretch it comes nearest at 7.19 eV, where ε is −1.1 + 7.1i along b and 1.2 + 7.4i at 38° from a."]}, "run_times": {"this_property": ["r²SCAN single point with independent-particle optics (12 atoms, 240 k-points, 120-point k-mesh for the optics, 162 bands, k·p interpolation between the k-points): 45 s on 16 vCPUs (AMD EPYC)."]}}